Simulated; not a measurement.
{"formula": "LaPdTl", "space_group": "P-62m", "property": "phonon-limited electrical resistivity", "method": {"name": "Harmonic phonons and their coupling to the electrons by linear response in r²SCAN, without spin–orbit coupling, and then the Boltzmann equation, whose result our own script scales to the converged plasma energy", "program": "dft", "known_error": "In our tests it gave 0.35 to 1.6 times the measured resistivities of 37 compounds, and typically 0.85 times."}, "notes": ["The mesh of phonons stands for a supercell 12 Å wide. The electrons' smearing of 0.4 eV, with which the phonons were calculated, can hide a weak charge-density wave. For the sums over the Fermi surface, the phonons and their coupling were interpolated onto a much denser mesh.", "The resistivity that is given without an axis is the inverse of the conductivity's mean over directions, the mean free path is a mean too, and the plasma energy a root mean square.", "Spin fluctuations are left out, and if they are strong here they would add to the resistivity. Spin–orbit coupling is left out, which may matter with Tl.", "In our tests on 20 superconductors, λ in r²SCAN was typically 1.5 times the value inferred from experiment."], "caution": "Some of these results are doubtful; see the notes after them.", "values": {"resistivity_300K_microohm_cm": 71, "resistivity_by_axis_300K_microohm_cm": {"a": 91, "c": 50}, "resistivity_rise_300K_percent_per_K": 0.34, "resistivity_77K_microohm_cm": 16, "resistivity_of_8nm_wire_along_best_of_three_axes_300K_microohm_cm": 58, "current_weighted_mean_free_path_300K_nm": 3.3, "drude_lifetime_300K_fs": 6.5, "electronic_thermal_conductivity_by_wiedemann_franz_300K_W_per_m_K": 10, "plasma_energy_eV": 3.3, "plasma_energy_by_axis_eV": {"a": 2.8, "c": 4.0}, "root_mean_square_fermi_speed_1e6_m_per_s": 0.35, "states_of_both_spins_at_fermi_level_per_eV_per_atom": 0.81, "electron_phonon_coupling_lambda": 0.64, "transport_electron_phonon_coupling": 0.66, "phonon_energy_below_which_half_of_the_transport_coupling_lies_meV": 9.0, "phonon_energy_below_which_half_of_the_resistivity_at_77K_lies_meV": 8.3}, "structure": {"cell": {"a": 7.977, "c": 4.021}, "sites": [["La", "3f", 0.409, 0, 0], ["Pd", "1a", 0, 0, 0], ["Pd", "2d", "1/3", "2/3", 0.5], ["Tl", "3g", 0.7428, 0, 0.5]], "relaxed_in": "r²SCAN", "starting_structure": "a measured one from the Crystallography Open Database"}, "ground_state": {"method": "r²SCAN", "program": "dft", "energy_above_hull_meV_per_atom": 0, "magnetic_order": "none"}, "notes_on_the_results": {"notes": ["The density of states is averaged over much less than 0.1 eV, and a mean over that range differs from it.", "In μΩ cm, the resistivity is 1207 times the transport coupling, λ_tr, over the square of the plasma energy in eV, times 0.99 for how fully 300 K excites the phonons, and times 0.96 for the rest: the current favours the states that scatter least, and the bands change within kT of the Fermi level. The rise with temperature and the value at 77 K are by Ziman's formula, which at 77 K lay 10 to 80% above the full Boltzmann equation in our tests.", "The wire is a square one along c, the best of three directions at right angles, whose walls scatter every electron diffusely. Wires in other directions may differ: in our two tests on cubic metals, they gave up to 7% more in NiAl, and about twice as much in ReO₃.", "The mean free path isn't scaled to the converged plasma energy, and its convergence with the mesh for the Fermi surface wasn't checked. With an eighth of the points on the mesh for the Fermi surface, the resistivity comes out within 1%, and the wire's differs by 2%. The full mesh's density of states is within 3% of the converged one. The phonons' own mesh wasn't refined. At q = (0, 0, 0.5) and q = (0.5, 0, 0.5) in the reciprocal axes of the cell that is given, where a distortion would double the primitive cell, the phonons are merely interpolated, so an instability there could be missed."]}, "run_times": {"this_property": ["r²SCAN single point, 2 runs (9 atoms): 12 s (54 k-points) and 42 s (588 k-points) on 4 vCPUs (Intel Xeon).", "r²SCAN relaxation (9 atoms, 225 k-points, 4 steps): 39 s on 4 vCPUs (Intel Xeon).", "r²SCAN DFPT electron–phonon coupling with its ground state, Boltzmann resistivity and Eliashberg equations (9 atoms, 324 k-points, 12-point q-mesh, 6,144-point fine k- and q-mesh): 15 min on 60 vCPUs (Intel Xeon).", "Together these used 15 vCPU-hours."]}}